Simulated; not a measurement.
{"formula": "La4Rh3", "space_group": "I-43d", "property": "barrier to an atom's migration", "of": {"atom": "La", "mechanism": "vacancy", "path": "the easiest"}, "method": {"name": "a search for hops in the learned potential PET-MAD, which gave no path to be calculated in r²SCAN", "program": "UPET 0.3.1 and ASE 3.30", "known_error": "For vacancies in eight pure metals in our tests, plain r²SCAN missed measured barriers by 0.12 eV on average."}, "notes": ["Within one search, any second potential only recalculates the energies, with no atom moved, and its figures aren't given here."], "values": {"barrier_eV": null}, "structure": {"cell": {"a": 8.989}, "sites": [["La", "16c", 0.0535, 0.0535, 0.0535], ["Rh", "12a", 0.375, 0, 0.25]], "relaxed_in": "r²SCAN", "starting_structure": "a measured one from the Crystallography Open Database"}, "ground_state": {"method": "r²SCAN", "program": "dft", "energy_above_hull_meV_per_atom": 0, "magnetic_order": "none"}, "notes_on_the_results": {"notes": ["No barrier is given, since in the learned potential PET-MAD the atoms round the vacancy rearrange too far for it to be followed from site to site. That rests on structures that the potential relaxed and DFT didn't."]}, "run_times": {"this_property": ["The learned potential PET-MAD, relaxations and nudged elastic bands for a vacancy's hops, unfinished (55 atoms): 50 s on 16 vCPUs (Intel Xeon)."]}}